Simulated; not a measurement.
{"material": "Fm-3m NiSi₂(110) on Fm-3m PtSn₂(110)", "family": "joints between two conductors", "design": {"substrate": "PtSn2", "film": "NiSi2", "fit": 1}, "method": "One abrupt interface between two stoichiometric slabs in vacuum, at 0 K, with the film strained to the substrate. Indices are on the axes of each space group's standard setting. Each crystal was relaxed beforehand in r²SCAN+rVV10 in VASP. The learned potential PET-MAD ranked its faces and endings, and with D3 chose the arrangement, and but for magnetic metals and some other magnets set the film's thinning and inner displacements and each slab's far face, which DFT holds as they are. r²SCAN+rVV10 in our DFT code (PAW, 480 eV, dipole correction) relaxed up to 6 Å on each side of the interface, and the same atoms of each slab alone, for up to three pairs of endings. The values are those of the pair with the highest work of separation less the cost of its two cuts, which is the potential's less what the bare slabs gain in DFT.", "check_against_measurements": {"summary": "The works were compared with published values for 30 pairs. The 6 pairs of solid elements, whose values rest on estimated surface energies, were 0.27 J/m² off (root mean square), but the 24 of a metal on a carbide, nitride or boride, mostly measured as liquid drops and then raised by 28% (the median by which the solid metals' calculated surface energies exceed their liquids' measured surface tensions), were 1.3 J/m² too high on average, and their differences hardly beat predicting none (1.15 against 1.26 J/m²). The work functions of 41 faces, nearly all of elements, were 0.31 eV off, and 0.11 eV too low on average. Works between other compounds, and the distance, are unchecked. About a fifth of the library was added after this comparison: most of its magnets, ordered alloys and semimetals, every crystal of over 24 atoms, and those with Pr, Nd or a noble gas.", "properties": {"work of separation": {"bar": "missed, with an error in a change of 1.18 J/m², against a bar of 0.45 and 1.44 for predicting no change", "least_change_taken_as_resolved": "1.45 J/m²"}, "contact potential": {"bar": "missed, with an error in a change of 0.41 eV, against a bar of 0.30 and 0.82 for predicting no change", "least_change_taken_as_resolved": "0.45 eV"}}}, "warnings": ["Nothing tests how far the two crystals would react in time, or whether this interface could be grown. Other faces, endings or oxygen contents can give very different values."], "substrate": {"formula": "PtSn2", "space_group": "Fm-3m", "lattice_lengths_A": [6.455, 6.455, 6.455], "face": "(110)", "cells_in_the_ending": 1, "outer_planes_before_relaxing": "PtSn₂, PtSn₂ at 2.3 Å", "on_the_relaxed_bare_face": "each element's outermost atom lies at a depth of 0.0 Å for Sn and 0.3 Å for Pt", "bare_work_function_eV": 4.53}, "film": {"formula": "NiSi2", "space_group": "Fm-3m", "lattice_lengths_A": [5.375, 5.375, 5.375], "face": "(110)", "cells_in_the_ending": 1, "outer_planes_before_relaxing": "NiSi₂, NiSi₂ at 1.9 Å", "on_the_relaxed_bare_face": "each element's outermost atom lies at a depth of 0.0 Å for Si and 0.1 Å for Ni", "note": "The lattice lengths are the unstrained crystal's, and the bare levels the strained film's.", "bare_work_function_eV": 4.65}, "fit": "3 cells of NiSi₂(110) on 2 of PtSn₂(110), with [1-1-2] along [001], in 58.9 Å² and 99 atoms; the film is strained by −1.9% and −1.9% in the plane and +1.8% along its normal", "values": {"work_of_separation_J_per_m2": 1.37, "shortest_distance_across_A": 2.62, "contact_potential_eV": 0.12}, "standard_errors": {}, "definitions": {"work_of_separation_J_per_m2": "The energy to part the interface into two relaxed slabs, with the film still strained.", "shortest_distance_across_A": "The shortest distance between an atom of the substrate and one of the film.", "contact_potential_eV": "The film's work function less the substrate's, on the bare faces that join."}, "search": ["the learned potential PET-MAD, with D3's dispersion, relaxed 32 placings, and has a work of separation of 1.55 J/m² for this one", "PtSn₂ ends, before relaxing and in one cell of its face, in PtSn₂, PtSn₂ at 2.3 Å", "NiSi₂ ends, before relaxing and in one cell of its face, in NiSi₂, NiSi₂ at 1.9 Å"], "other_endings": [], "bonding": "shortest distance across 2.62 Å (Si–Sn, the film's atom first); contacts within 1.17 times their covalent radii and 0.7 Å of both atoms' shortest: Si–Sn 6.8 per nm² at 2.62–2.65 Å, Si–Pt 6.8 per nm² at 2.65–2.68 Å, Ni–Pt 3.4 per nm² at 2.67 Å, Ni–Sn 6.8 per nm² at 2.73–2.75 Å", "structure": {"cell_A": [[0.0, 6.455, 0.0], [-9.129, 0.0, 0.0], [0.0, 0.0, 38.4]], "symbols": "Pt Sn Sn Pt Sn Sn Pt Sn Sn Pt Sn Sn Pt Sn Sn Pt Sn Sn Pt Sn Sn Pt Sn Sn Pt Sn Sn Pt Sn Sn Pt Sn Sn Pt Sn Sn Ni Si Si Ni Si Si Ni Si Si Ni Si Si Ni Si Si Ni Si Si Ni Si Si Ni Si Si Ni Si Si Ni Si Si Ni Si Si Ni Si Si Ni Si Si Ni Si Si Ni Si Si Ni Si Si Ni Si Si Ni Si Si Ni Si Si Ni Si Si Ni Si Si", "substrate_atoms": 36, "positions_from_the_learned_potential_A": [[-2.29, 3.23, 6.79], [-4.57, 4.87, 6.53], [-4.57, 1.59, 6.52], [-4.56, 0.0, 8.96], [-2.28, 1.59, 8.88], [-2.28, 4.87, 8.88], [-2.28, 3.23, 11.18], [-4.56, 4.84, 11.18], [-4.56, 1.61, 11.18], [-4.56, 0.0, 13.46], [-2.28, 1.61, 13.46], [-2.28, 4.84, 13.46], [-2.28, 3.22, 15.73], [-4.51, 4.86, 15.75], [-4.6, 1.58, 15.75], [-4.56, 6.45, 18.16], [-2.47, 1.66, 18.0], [-2.1, 4.78, 18.0], [-6.85, 3.23, 6.79], [-0.0, 4.87, 6.53], [-0.0, 1.59, 6.52], [-0.0, 0.0, 8.96], [-6.85, 1.59, 8.88], [-6.85, 4.87, 8.88], [-6.85, 3.23, 11.18], [0.0, 4.84, 11.18], [0.0, 1.61, 11.18], [0.0, 0.0, 13.46], [-6.85, 1.61, 13.46], [-6.85, 4.84, 13.46], [-6.84, 3.22, 15.71], [-9.09, 4.86, 15.75], [-0.05, 1.58, 15.76], [-9.12, 6.44, 18.16], [-7.01, 1.66, 17.97], [-6.68, 4.79, 17.96], [-5.32, 5.36, 31.77], [-6.03, 1.14, 31.88], [-4.61, 3.14, 31.88], [-5.32, 2.14, 29.8], [-3.03, 2.15, 29.95], [-4.57, 6.43, 29.95], [-5.32, 5.37, 27.97], [-6.08, 1.07, 27.97], [-4.56, 3.21, 27.97], [-5.32, 2.14, 26.07], [-3.03, 2.16, 26.07], [-4.57, 6.42, 26.07], [-5.31, 5.36, 24.16], [-6.07, 1.07, 24.17], [-4.56, 3.2, 24.17], [-5.3, 2.12, 22.33], [-3.02, 2.18, 22.17], [-4.6, 6.39, 22.23], [-5.47, 5.28, 20.36], [-5.83, 1.11, 20.24], [-4.58, 3.16, 20.34], [-8.37, 1.06, 31.77], [-9.07, 3.29, 31.88], [-7.66, 5.29, 31.88], [-8.36, 4.29, 29.8], [-6.07, 4.3, 29.95], [-7.61, 2.13, 29.95], [-8.36, 1.06, 27.97], [-9.12, 3.22, 27.97], [-7.61, 5.36, 27.97], [-8.36, 4.29, 26.07], [-6.07, 4.31, 26.07], [-7.62, 2.12, 26.07], [-8.37, 1.07, 24.16], [-9.13, 3.23, 24.17], [-7.61, 5.36, 24.17], [-8.38, 4.31, 22.33], [-6.09, 4.27, 22.24], [-7.6, 2.15, 22.24], [-8.21, 1.14, 20.36], [-9.1, 3.26, 20.34], [-7.86, 5.31, 20.24], [-2.28, 3.21, 31.77], [-2.99, 5.44, 31.88], [-1.57, 0.98, 31.88], [-2.28, 6.44, 29.8], [-9.12, 6.45, 29.95], [-1.53, 4.28, 29.95], [-2.28, 3.21, 27.97], [-3.03, 5.37, 27.97], [-1.52, 1.06, 27.97], [-2.28, 6.44, 26.07], [-9.11, 0.01, 26.07], [-1.53, 4.27, 26.07], [-2.28, 3.21, 24.14], [-3.02, 5.38, 24.13], [-1.54, 1.04, 24.13], [-2.28, 6.44, 22.18], [-9.08, 0.03, 22.23], [-1.54, 4.25, 22.17], [-2.28, 3.21, 20.23], [-3.2, 5.44, 20.28], [-1.36, 0.99, 20.28]], "relaxed_positions_A": [[-2.29, 3.23, 6.79], [-4.57, 4.87, 6.53], [-4.57, 1.59, 6.52], [-4.56, 0.0, 8.96], [-2.28, 1.59, 8.88], [-2.28, 4.87, 8.88], [-2.28, 3.23, 11.18], [-4.56, 4.84, 11.18], [-4.56, 1.61, 11.18], [-4.56, 0.0, 13.46], [-2.28, 1.61, 13.46], [-2.28, 4.84, 13.46], [-2.28, 3.23, 15.68], [-4.51, 4.87, 15.79], [-4.61, 1.57, 15.78], [-4.56, 6.45, 18.21], [-2.48, 1.68, 18.02], [-2.08, 4.76, 18.02], [-6.85, 3.23, 6.79], [-0.0, 4.87, 6.53], [-0.0, 1.59, 6.52], [-0.0, 0.0, 8.96], [-6.85, 1.59, 8.88], [-6.85, 4.87, 8.88], [-6.85, 3.23, 11.18], [0.0, 4.84, 11.18], [0.0, 1.61, 11.18], [0.0, 0.0, 13.46], [-6.85, 1.61, 13.46], [-6.85, 4.84, 13.46], [-6.85, 3.23, 15.69], [-9.08, 4.88, 15.78], [-0.06, 1.58, 15.79], [-9.13, 6.44, 18.21], [-7.01, 1.68, 18.0], [-6.68, 4.77, 18.0], [-5.32, 5.37, 31.85], [-6.03, 1.14, 31.96], [-4.61, 3.14, 31.96], [-5.32, 2.14, 29.88], [-3.03, 2.15, 30.03], [-4.57, 6.43, 30.03], [-5.32, 5.37, 28.06], [-6.08, 1.07, 28.06], [-4.57, 3.21, 28.06], [-5.32, 2.14, 26.15], [-3.03, 2.16, 26.15], [-4.57, 6.42, 26.15], [-5.3, 5.36, 24.23], [-6.07, 1.07, 24.23], [-4.57, 3.19, 24.23], [-5.3, 2.11, 22.38], [-3.01, 2.18, 22.2], [-4.61, 6.38, 22.26], [-5.49, 5.26, 20.41], [-5.83, 1.08, 20.3], [-4.6, 3.14, 20.34], [-8.37, 1.06, 31.85], [-9.07, 3.29, 31.96], [-7.66, 5.29, 31.96], [-8.37, 4.29, 29.88], [-6.07, 4.3, 30.03], [-7.61, 2.13, 30.03], [-8.36, 1.06, 28.06], [-9.12, 3.22, 28.06], [-7.61, 5.36, 28.06], [-8.36, 4.29, 26.15], [-6.07, 4.31, 26.15], [-7.62, 2.12, 26.15], [-8.38, 1.08, 24.23], [-9.12, 3.25, 24.23], [-7.62, 5.36, 24.23], [-8.39, 4.32, 22.38], [-6.09, 4.26, 22.3], [-7.6, 2.17, 22.3], [-8.19, 1.18, 20.41], [-9.09, 3.29, 20.34], [-7.85, 5.36, 20.3], [-2.28, 3.22, 31.85], [-2.99, 5.44, 31.96], [-1.57, 0.99, 31.96], [-2.28, 6.44, 29.88], [-9.12, 6.46, 30.03], [-1.53, 4.28, 30.03], [-2.28, 3.22, 28.06], [-3.04, 5.37, 28.06], [-1.52, 1.06, 28.06], [-2.28, 6.44, 26.15], [-9.11, 0.01, 26.15], [-1.53, 4.27, 26.15], [-2.28, 3.22, 24.2], [-3.0, 5.4, 24.16], [-1.55, 1.04, 24.16], [-2.28, 6.44, 22.16], [-9.07, 0.05, 22.26], [-1.55, 4.25, 22.2], [-2.28, 3.22, 20.28], [-3.24, 5.43, 20.27], [-1.32, 1.0, 20.27]], "largest_force_eV_per_A": 0.053}, "run_times": ["structure search with the learned potential PET-MAD and D3 (99 atoms): 170 s on 16 vCPUs (AMD EPYC).", "r²SCAN+rVV10 relaxation of a slab in our DFT code, 3 runs (36 to 99 atoms): 54 to 428 s each on 16 vCPUs (Intel Xeon).", "r²SCAN+rVV10 single point of a slab in our DFT code, 3 runs (36 to 99 atoms): 62 to 414 s each on 16 vCPUs (Intel Xeon)."]}